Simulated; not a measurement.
{"formula": "GeS2", "space_group": "Fdd2", "property": "a structure, formation energy and energy above competing phases from up to four learned potentials", "method": {"name": "a look by learned potentials, starting from the crystal as relaxed in r²SCAN+rVV10", "program": "UPET 0.3.1; MACE 0.3.16; ASE 3.30", "run_in": "the learned potential PET-MAD", "as_run": ["Learned potentials relaxed the crystal again, with its symmetry kept, so the structure and all values here come from their relaxations and not from DFT's. They give no moments and no gap. This is PET-MAD's structure."], "in_general": "Up to four learned potentials, and not DFT, relax the crystal, its elements and its likeliest competing phases: PET-MAD 1.6 and PET-OMATPES, which learned r²SCAN, and PET-OMat and MACE-MPA-0, which learned PBE. The first that suits it gives the values. None has dispersion or tells magnetic orders apart. For nine in ten dense, nonmagnetic crystals, volume was within 1% of r²SCAN's, and energy above competing phases within 25 meV per atom. ASE relaxes each structure, and our own scripts compare their energies. A gas is taken as a solid, with a fixed correction to r²SCAN's gas in the potentials that learned that functional."}, "notes": ["potential | learned from | space group | volume (Å³ per atom) | formation energy (eV per atom) | height above the lowest mixture (meV per atom) | height above the formula's lowest other listed structure (meV per atom)", "Fixed settings of the potentials' relaxations of a crystal and its competing phases, unless a run says otherwise: BFGS moves the atoms and the cell together, in steps of up to 0.15 Å, until the forces are under 0.003 eV/Å or ten energies in a row lie within 0.04 meV per atom. It stops after 300 steps, or fewer in a cell of over 20 atoms, and has then settled only if its energy moved by under 2 meV per atom in the last fifth of those steps."], "values": {"volume_in_a_learned_potential_at_its_own_relaxed_structure_in_Å³_per_atom": 26.83, "formation_energy_in_a_learned_potential_at_its_own_relaxed_structures_in_eV_per_atom": -0.398, "energy_above_competing_phases_in_a_learned_potential_at_its_own_relaxed_structures_in_meV_per_atom": -122}, "structure": {"cell": {"a": 11.761, "b": 22.524, "c": 6.886}, "sites": [["Ge", "8a", 0, 0, 0], ["Ge", "16b", 0.1242, 0.1124, 0.2664], ["S", "16b", 0.0498, 0.4258, 0.3033], ["S", "16b", 0.0596, 0.3716, 0.8174], ["S", "16b", 0.0908, 0.2712, 0.4115]], "relaxed_in": "r²SCAN+rVV10", "starting_structure": "a calculated one from the Materials Project"}, "notes_on_the_results": {"notes": ["Learned potentials relaxed the crystal again, with its symmetry kept, so the structure and all values here come from their relaxations and not from DFT's. They give no moments and no gap. This is PET-MAD's structure.", "Relaxed GeS₂: space group Fdd2, 18 atoms in the primitive cell, 26.83 Å³ per atom, 2.82 g/cm³", "{\"group\": \"Fdd2\", \"cell\": {\"a\": 11.748, \"b\": 22.728, \"c\": 7.234}, \"sites\": [[\"Ge\", \"8a\", 0, 0, 0], [\"Ge\", \"16b\", 0.1196, 0.1131, 0.2597], [\"S\", \"16b\", 0.052, 0.4269, 0.3118], [\"S\", \"16b\", 0.0659, 0.3711, 0.7987], [\"S\", \"16b\", 0.0927, 0.2732, 0.4064]]}", "Neighbours: Ge1 has 4 S at 2.23 Å [GeS₄ tetrahedron, angles 105 to 119°]. Ge2 has 4 S (1 at 2.22, 2 at 2.23 and 1 at 2.24 Å) [GeS₄ tetrahedron, angles 102 to 114°]. S1 has 2 Ge at 2.23 and 2.24 Å (102° apart). S2 has 2 Ge at 2.23 Å (103° apart). S3 has 2 Ge at 2.22 and 2.23 Å (103° apart). The shortest Ge–Ge distance is 3.47 Å.", "PET-MAD | r²SCAN | Fdd2 | 26.83 | −0.398 | −122 | 4", "PET-OMATPES | r²SCAN | Fdd2 | 26.65 | −0.398 | −120 | 1", "PET-OMat | PBE | Fdd2 | 29.46 | −0.328 | −90 | 5", "MACE-MPA-0 | PBE | Fdd2 | 28.56 | −0.328 | −105 | 1", "Each potential's energies are on its own scale. It relaxed the elements too, and the listed phases that were likeliest to compete: 3 compounds of other formulas and 2 other structures of this formula. In PET-MAD the energy above these competing phases is −122 meV per atom, which is the height above the mixture. The crystal lies within 5 meV per atom of the lowest other listed structure in that potential, which counts as a tie.", "In each potential, the lowest mixture is 78% Ge₂S₅ (from the Materials Project, space group P-1) and 22% GeS (from the Materials Project, space group Pnma), by atoms. In each potential, the formula's lowest other listed structure is GeS₂ (from the Materials Project, space group P2_1/c).", "Relaxing the crystal took 30 steps in PET-MAD, 17 steps in PET-OMATPES (from PET-MAD's result), 42 steps in PET-OMat and 32 steps in MACE-MPA-0."]}, "run_times": {"this_calculation": ["The learned potentials MACE-MPA-0, PET-MAD, PET-OMat and PET-OMATPES, relaxation in each, 11 runs: from 25 s (2 atoms) to 1.9 min (32 atoms) on 4 vCPUs (AMD EPYC), summing to 9.3 min."]}}